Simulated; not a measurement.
{"material": "amorphous SiO₂/largely crystalline HfO₂ with an oxide layer of 75% Dy and 25% Rb", "family": "dipole layers between amorphous silica and largely crystalline hafnia", "design": {"dopant": "Rb", "codopant": "Dy", "share": 75}, "added_cations_1e14_per_cm2": {"Dy": 5.44, "Rb": 1.81}, "method": "Learned potentials made this structure. NEP89 quenched the two films, and PET-MAD relaxed them, and then, with every mass set to 25 u, melted the middle of the stack at 5000 K, held it at 3200 K for 4.5 ps, cooled it to 1400 K in 9 ps and then to 100 K, and relaxed it. r²SCAN in our DFT code at 500 eV (PAW, Γ point, dipole correction) then relaxed it for up to 12 steps, towards 0.12 eV/Å. Atoms tagged 0 stayed where the potentials put them, and those tagged 2 moved as one body. The undoped stacks' and crystalline oxides' values were calculated beforehand in our DFT code, with the same PAW files. A threshold shift is the vacuum step of a blank, which is the same stack with a layer of HfO₂, less this stack's. The learned potential is poor for open 4f shells, so it melted Y in place of Dy, and only the DFT relaxation tells the two apart. There Dy is trivalent, with its 4f electrons held in the core, so their levels are left out of the gap.", "check_against_measurements": "This method missed its check: for six elements, differences between mean shifts were 0.32 V off, where 0.25 was allowed and predicting no change gives 0.44. That supports a large change's direction, and not its size. The other quantities are unchecked. Measured with Dy alone, in other stacks: about −0.25 V from a 1 nm cap, of which an unknown share reached the interface (Van Elshocht et al., Journal of Vacuum Science and Technology B 27, 209, 2009). No measured shift was compared for Rb.", "limits": "There is no silicon channel, gate metal or fixed charge, and the layer was put at the interface by hand. The potentials have no explicit long-range electrostatics. PET-MAD's energies favour large dipoles more than r²SCAN's do, so it probably exaggerates differences between layers. The slab's free faces can set its gap. The melt's height is fixed by an assumed volume for each oxide, which the added thickness mostly repeats.", "note": "This is one small glass. Its step scatters from glass to glass by 0.6 to 1.2 V, depending on the layer, so only the mean of many is a prediction. A state's shares are as our DFT code divides it among the atoms, and another division would give other shares.", "caution": "Some of these results are doubtful; see the notes after them.", "zero_of_the_shifts": "The blank only adds HfO₂ to HfO₂, which should shift nothing, yet its vacuum step lies 0.26 ± 0.05 V from that of the stack with no layer, for an unknown cause. So the zero of these shifts is unsure by about that much, and those from the blank were mostly more negative than the measured ones.", "threshold_shift_of_all_cells_V": {"mean": -0.789, "standard_error": 0.092, "cells": 127, "mean_from_the_stack_with_no_layer": -0.521}, "r2SCAN": {"vacuum_step_hafnia_less_silica_eV": -0.963, "slab_gap_eV": 4.137, "highest_filled_state_shares": {"Si": 0.03, "O": 0.96, "Hf": 0.01, "Dy": 0.01, "Rb": 0.0}, "lowest_empty_state_shares": {"Si": 0.0, "O": 0.39, "Hf": 0.61, "Dy": 0.0, "Rb": 0.0}, "threshold_shift_V": -1.012, "largest_force_left_eV_per_angstrom": 1.421, "dopants": {"Dy": {"effective_coordination_number": 5.02, "oxygen_bond_angstrom": 2.244, "share_of_its_oxygens_on_Si": 0.69, "share_of_its_oxygens_on_Hf": 0.52}, "Rb": {"effective_coordination_number": 6.42, "oxygen_bond_angstrom": 3.054, "share_of_its_oxygens_on_Si": 0.92, "share_of_its_oxygens_on_Hf": 0.15}}, "Si_O_Si_bridges": 38, "oxygens_on_one_Si": 20, "O_O_bonds": 0}, "structure_from_the_learned_potentials": {"cell_angstrom": [10.5, 10.5, 29.0], "elements": "Si Si O O O Si O Si Si O O Si O O Si O O O O O O Si O O Si Si Si Si O O O Si O O O O Si O Si O O O O O Si O O O Si O O Si O Si O O Si O O O Si O Si O O O O O Si O Si O O O O Hf O Hf O Hf O O Hf O Hf Hf O O Hf O O O Hf O Hf O Hf O O O Hf O Hf O Hf Hf O Hf O O O O O O O O O O O O Hf O O O O Hf Hf O O Hf O O O Hf Hf Hf O Hf O O Hf O O O O Dy O Dy O O Dy Dy O O O Dy Rb O O Dy O Rb", "tags": "011011000100011110110110101111011001110111111100100100111010000011000100212111112222122221121212211111221112212111212121221212121222212221112211111111111111111111", "positions_angstrom": [[5.265, 9.789, 6.079], [7.667, 5.694, 9.148], [0.498, 9.732, 18.181], [4.364, 3.748, 6.484], [8.919, 5.473, 10.19], [4.492, 5.172, 11.712], [2.082, 4.79, 7.134], [4.171, 7.804, 8.092], [0.012, 1.104, 6.806], [1.889, 8.393, 11.376], [4.382, 6.175, 7.812], [0.307, 8.926, 5.814], [2.952, 1.602, 7.289], [7.596, 0.323, 10.845], [8.373, 9.365, 10.987], [6.9, 1.905, 13.088], [9.23, 2.201, 11.667], [5.263, 8.869, 7.456], [0.392, 4.308, 11.357], [9.624, 9.634, 11.92], [6.665, 4.502, 8.604], [2.436, 7.156, 10.566], [1.79, 2.942, 9.014], [0.81, 10.486, 5.918], [10.413, 3.089, 12.319], [8.231, 9.89, 6.051], [2.063, 8.863, 14.437], [7.039, 6.863, 11.768], [3.966, 4.996, 15.312], [9.995, 3.713, 13.736], [0.596, 0.721, 8.304], [7.616, 1.782, 11.646], [7.852, 6.773, 17.685], [3.448, 6.298, 5.443], [4.139, 8.991, 5.153], [7.151, 8.502, 11.691], [2.013, 1.44, 13.839], [6.855, 2.76, 10.587], [2.056, 1.378, 8.622], [3.146, 6.025, 11.47], [9.004, 8.527, 9.659], [0.673, 8.07, 14.306], [6.746, 6.533, 10.182], [1.28, 5.233, 14.797], [0.005, 5.189, 10.043], [1.203, 1.837, 15.174], [1.498, 8.148, 5.023], [10.365, 4.466, 8.611], [7.782, 5.488, 16.651], [6.758, 9.815, 5.392], [2.825, 8.132, 7.234], [5.866, 3.449, 9.529], [8.307, 6.558, 7.904], [2.994, 7.885, 5.626], [3.676, 7.826, 9.636], [2.571, 0.554, 9.882], [2.496, 5.306, 15.89], [8.932, 0.849, 6.443], [1.119, 6.377, 9.897], [9.318, 9.075, 5.125], [3.603, 5.219, 6.704], [0.397, 2.699, 6.695], [4.455, 2.186, 7.09], [5.073, 0.924, 6.253], [4.805, 4.386, 10.314], [1.221, 2.042, 12.503], [5.297, 2.321, 8.489], [10.45, 8.149, 7.233], [1.056, 3.74, 7.804], [5.583, 6.331, 12.386], [9.045, 8.014, 8.062], [8.076, 9.159, 7.484], [2.11, 5.615, 23.917], [1.881, 10.318, 13.477], [9.106, 5.615, 23.914], [0.169, 3.572, 15.678], [8.995, 6.912, 20.103], [4.104, 5.791, 19.855], [2.096, 1.876, 20.25], [7.325, 0.52, 19.833], [9.099, 2.806, 23.973], [2.105, 0.364, 23.923], [0.357, 1.656, 23.551], [0.361, 0.403, 21.968], [9.145, 2.959, 18.541], [9.112, 9.494, 22.454], [9.111, 0.366, 23.925], [0.356, 3.129, 22.165], [3.858, 6.905, 23.549], [5.344, 2.2, 16.402], [5.854, 6.96, 19.639], [5.607, 8.055, 23.976], [7.421, 5.71, 19.728], [5.603, 0.364, 23.91], [2.129, 8.409, 17.815], [7.366, 0.398, 21.967], [2.109, 4.242, 22.446], [8.998, 4.365, 20.263], [2.112, 4.825, 20.236], [2.27, 9.495, 15.96], [5.536, 2.96, 18.31], [5.502, 9.738, 20.296], [9.103, 4.24, 22.448], [7.344, 5.651, 21.967], [0.165, 5.769, 19.874], [3.721, 0.59, 19.892], [0.522, 1.983, 18.306], [5.601, 4.245, 22.45], [2.11, 2.807, 23.974], [7.413, 4.417, 17.963], [2.108, 8.057, 23.975], [0.184, 4.44, 18.398], [2.121, 9.765, 20.308], [9.151, 1.618, 20.031], [7.362, 8.375, 22.164], [9.143, 9.707, 20.309], [5.603, 5.613, 23.928], [3.81, 9.919, 18.118], [3.846, 0.396, 21.962], [2.01, 3.935, 16.713], [5.608, 9.486, 22.446], [5.6, 2.805, 23.974], [2.54, 6.786, 16.556], [3.859, 8.371, 22.156], [5.479, 1.716, 19.896], [3.853, 1.656, 23.543], [2.043, 3.338, 18.747], [3.855, 3.119, 22.149], [5.757, 4.47, 20.263], [7.357, 6.904, 23.551], [0.361, 8.375, 22.154], [0.362, 5.652, 21.962], [7.35, 3.125, 22.155], [0.444, 0.522, 19.81], [0.361, 6.909, 23.545], [2.109, 9.493, 22.448], [3.862, 5.648, 21.965], [5.438, 8.574, 18.444], [3.553, 1.983, 18.24], [5.428, 8.198, 16.535], [7.353, 1.658, 23.545], [9.113, 8.055, 23.977], [3.989, 4.45, 18.417], [9.153, 2.748, 16.524], [9.25, 5.402, 15.894], [9.22, 8.425, 18.555], [7.348, 1.908, 18.332], [5.421, 3.275, 14.435], [4.4, 4.067, 12.82], [6.615, 5.329, 15.543], [3.443, 0.926, 16.384], [10.019, 6.299, 13.971], [0.703, 7.21, 18.646], [3.454, 8.197, 13.991], [7.256, 9.602, 18.346], [4.928, 6.908, 14.951], [7.843, 0.525, 15.683], [3.572, 1.68, 14.197], [8.232, 6.374, 12.708], [1.039, 10.28, 11.32], [3.539, 7.498, 18.982], [4.694, 9.967, 11.579]]}, "structure_after_r2SCAN": {"cell_angstrom": [10.5, 10.5, 29.0], "elements": "Si Si O O O Si O Si Si O O Si O O Si O O O O O O Si O O Si Si Si Si O O O Si O O O O Si O Si O O O O O Si O O O Si O O Si O Si O O Si O O O Si O Si O O O O O Si O Si O O O O Hf O Hf O Hf O O Hf O Hf Hf O O Hf O O O Hf O Hf O Hf O O O Hf O Hf O Hf Hf O Hf O O O O O O O O O O O O Hf O O O O Hf Hf O O Hf O O O Hf Hf Hf O Hf O O Hf O O O O Dy O Dy O O Dy Dy O O O Dy Rb O O Dy O Rb", "tags": "011011000100011110110110101111011001110111111100100100111010000011000100212111112222122221121212211111221112212111212121221212121222212221112211111111111111111111", "positions_angstrom": [[5.265, 9.789, 6.079], [7.654, 5.694, 9.128], [0.434, 9.032, 17.754], [4.364, 3.748, 6.484], [8.89, 5.454, 10.183], [4.428, 5.043, 11.596], [2.082, 4.79, 7.134], [4.171, 7.804, 8.092], [0.012, 1.104, 6.806], [1.861, 8.379, 11.31], [4.382, 6.175, 7.812], [0.307, 8.926, 5.814], [2.952, 1.602, 7.289], [7.569, 0.266, 10.604], [8.298, 9.32, 10.936], [6.864, 1.627, 12.89], [9.236, 2.061, 11.538], [5.263, 8.869, 7.456], [0.343, 4.256, 11.34], [9.5, 9.63, 11.916], [6.665, 4.502, 8.604], [2.426, 7.109, 10.558], [1.782, 2.934, 9.01], [0.81, 10.486, 5.918], [10.369, 2.985, 12.256], [8.231, 9.89, 6.051], [1.967, 8.668, 14.271], [6.946, 6.839, 11.7], [3.916, 4.534, 14.949], [9.856, 3.595, 13.629], [0.596, 0.721, 8.304], [7.61, 1.676, 11.477], [7.28, 6.316, 17.318], [3.448, 6.298, 5.443], [4.139, 8.991, 5.153], [7.069, 8.482, 11.655], [1.883, 1.22, 13.827], [6.882, 2.781, 10.534], [2.056, 1.378, 8.622], [3.08, 5.936, 11.466], [9.014, 8.496, 9.656], [0.636, 7.764, 14.154], [6.713, 6.575, 10.102], [1.197, 4.967, 14.625], [-0.02, 5.17, 10.043], [0.908, 1.682, 14.986], [1.498, 8.148, 5.023], [10.365, 4.466, 8.611], [7.548, 5.002, 16.342], [6.758, 9.815, 5.392], [2.825, 8.132, 7.234], [5.862, 3.447, 9.496], [8.307, 6.558, 7.904], [2.994, 7.885, 5.626], [3.678, 7.783, 9.637], [2.568, 0.54, 9.868], [2.511, 4.91, 15.587], [8.932, 0.849, 6.443], [1.091, 6.35, 9.904], [9.318, 9.075, 5.125], [3.603, 5.219, 6.704], [0.397, 2.699, 6.695], [4.455, 2.186, 7.09], [5.073, 0.924, 6.253], [4.743, 4.409, 10.135], [1.176, 1.919, 12.419], [5.297, 2.321, 8.489], [10.45, 8.149, 7.233], [1.056, 3.74, 7.804], [5.498, 6.224, 12.262], [9.045, 8.014, 8.062], [8.076, 9.159, 7.484], [2.17, 4.707, 23.461], [1.603, 10.14, 13.414], [9.165, 4.707, 23.458], [0.026, 3.4, 15.637], [9.042, 6.073, 19.505], [4.132, 4.951, 19.415], [2.187, 1.017, 19.767], [7.404, -0.243, 19.418], [9.158, 1.897, 23.517], [2.164, -0.544, 23.467], [0.416, 0.748, 23.095], [0.42, -0.505, 21.512], [9.149, 2.229, 18.174], [9.172, 8.586, 21.998], [9.17, -0.542, 23.469], [0.416, 2.221, 21.709], [3.917, 5.997, 23.094], [5.548, 1.451, 16.018], [5.849, 6.168, 19.524], [5.667, 7.146, 23.521], [7.377, 4.903, 19.414], [5.663, -0.544, 23.454], [2.199, 7.86, 17.601], [7.425, -0.511, 21.511], [2.168, 3.334, 21.99], [9.055, 3.542, 19.851], [2.142, 3.927, 19.704], [2.265, 9.172, 15.813], [5.594, 2.147, 17.858], [5.61, 8.862, 19.858], [9.163, 3.332, 21.992], [7.403, 4.743, 21.511], [0.225, 4.973, 19.366], [3.806, -0.218, 19.453], [0.516, 1.326, 17.937], [5.66, 3.336, 21.994], [2.17, 1.899, 23.518], [7.371, 3.847, 17.567], [2.167, 7.149, 23.519], [-0.006, 3.844, 17.775], [2.177, 8.859, 19.746], [9.208, 0.802, 19.653], [7.422, 7.467, 21.709], [9.199, 8.846, 19.865], [5.662, 4.704, 23.472], [3.993, 9.094, 17.791], [3.905, -0.513, 21.506], [2.035, 3.628, 16.489], [5.668, 8.578, 21.99], [5.66, 1.897, 23.518], [2.77, 6.467, 16.059], [3.918, 7.463, 21.701], [5.529, 0.857, 19.456], [3.912, 0.747, 23.087], [2.211, 2.442, 18.183], [3.914, 2.211, 21.693], [5.781, 3.596, 19.845], [7.416, 5.996, 23.095], [0.42, 7.467, 21.699], [0.422, 4.744, 21.506], [7.41, 2.217, 21.699], [0.466, -0.239, 19.377], [0.42, 6.0, 23.089], [2.169, 8.585, 21.992], [3.922, 4.74, 21.51], [5.636, 7.729, 18.107], [3.664, 1.111, 17.681], [5.407, 7.971, 16.081], [7.413, 0.75, 23.09], [9.172, 7.147, 23.521], [4.11, 3.63, 17.955], [9.017, 2.289, 16.142], [9.076, 5.206, 15.744], [9.233, 7.656, 18.069], [7.426, 1.222, 18.0], [5.351, 2.846, 14.27], [4.512, 3.814, 12.558], [6.481, 4.78, 15.173], [4.12, -0.231, 15.911], [9.924, 6.005, 13.783], [0.843, 6.49, 18.267], [3.443, 8.208, 13.778], [7.339, 8.909, 17.922], [4.7, 6.596, 14.62], [8.872, 0.0, 14.604], [3.443, 1.33, 14.158], [8.108, 6.318, 12.648], [0.948, 10.232, 11.227], [3.687, 6.64, 18.473], [4.658, 10.067, 11.533]]}, "notes_on_the_results": {"known_limit": "Where our DFT code holds a lanthanide's 4f shell in the core, it uses pslibrary's PAW files with an added f projector. That projector was set by agreement with VASP, so a repeat in VASP isn't wholly independent. "}, "run_times": ["melt and quench of 2 cells with the learned potential PET-MAD, 64 runs (162 atoms): 2,013 to 7,165 s each on 4 vCPUs (AMD EPYC, Intel Xeon).", "r²SCAN relaxation in our DFT code, 127 runs (162 atoms): 134 to 1,082 s each on 16 vCPUs (AMD EPYC, Intel Xeon).", "HSE06 single point in our DFT code, 4 runs (162 atoms): 441 to 840 s each on 16 vCPUs (AMD EPYC, Intel Xeon)."]}